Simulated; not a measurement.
{"property": "migration barrier, by several methods", "host": "Ga2O3", "host_structure": "β-phase", "defect": "interstitial Pt", "charge": 0, "unpaired_electrons": 0, "definition": "The highest point of the lowest path that was found on which the guest can travel without end in at least one direction, counted from the defect's lowest form (a form is a relaxed local minimum), at a fixed charge and spin. As for diffusion in equilibrium, the path needn't pass through that form, though a guest that starts there has to get out of it first. The guest may take a host atom's site while that atom stays beside it (within 3.3 Å for the lowest form, unless the path has a lower one, and about 4.5 Å on the way, or 0.3 Å more in the larger cell). It leaves out the energy to form the defect, and any trapping at others. That path is r²SCAN's, for travel along [0 1 0]. A rough first look in r²SCAN tried the charges +2, +1 and 0. This one was taken as the lowest of those over part of the gap. It needn't be the stable one at a given Fermi level.", "in_every_method": "The structures are r²SCAN's, in fixed supercells on the host's r²SCAN lattice, and the other methods' values are at those. A method shares the doubts of those that it builds on. There is no zero-point, thermal or spin–orbit term, and the two functionals have no added dispersion term. The values are for supercells with no spin polarisation, and a state with opposite moments on two parts of the defect can be lower.", "check_against_measurements": "The only measured barriers of interstitials in oxides were of H, Li and He in TiO₂, SnO₂ and In₂O₃. The methods agreed far better with each other than with those. The search can miss a lower form or path, which no later method would mend, and a measured barrier can include trapping or be along a harder direction.", "methods": [{"method": "r²SCAN", "program": "dft", "how": "Plane-wave PAW DFT, on the host's r²SCAN lattice, with the supercell fixed and all atoms free. Forms were relaxed from many starts and joined by climbing-image elastic bands, in r²SCAN at 420 eV, in 90 sites with one mean-value k-point. The search then went on from its low forms and hops in 240 sites with one mean-value k-point. In all it took 111 relaxations and 79 bands in r²SCAN. r²SCAN's barrier is from single points on the deciding structures, at 520 eV with 2×2×2 k-points. Those runs were made earlier, and aren't among the times below.", "known_error": "It missed 5 measured barriers in oxides by 0.42 eV on average (at worst 1.16 too low).", "barrier_eV": 0.87}, {"method": "HSE06", "program": "dft", "how": "r²SCAN's value, plus the change from r²SCAN to HSE06 in self-consistent single points, in 90 sites at 520 eV with one mean-value k-point.", "known_error": "It missed 5 measured barriers in oxides by 0.44 eV on average (at worst 1.17 too low).", "barrier_eV": 0.92}, {"method": "RPA+ on r²SCAN's orbitals", "program": "dft", "how": "r²SCAN's value, plus the change from r²SCAN to exact exchange with random-phase correlation and a local short-range correction, evaluated once on r²SCAN's orbitals. That is for the whole cell of 90 sites at 500 eV, without the cores' correlation, at the one k-point (½, ½, 0).", "known_error": "It missed 5 measured barriers in oxides by 0.47 eV on average (at worst 1.16 too low). Another k-point moved its change by up to 0.24 eV in a test with a small gap, and by 0.03 or less in four others.", "barrier_eV": 0.9, "each_run_with_its_scf": ["27.6 minutes on 32 vCPUs, with 24 GiB", "23.9 minutes on 32 vCPUs, with 25 GiB"]}, {"method": "RPA+ on HSE06's orbitals", "program": "dft", "how": "HSE06's value, plus the change from HSE06 to exact exchange with random-phase correlation and a local short-range correction, evaluated once on HSE06's orbitals. That is for the whole cell of 90 sites at 500 eV, without the cores' correlation, at the one k-point (½, ½, 0).", "known_error": "It missed 5 measured barriers in oxides by 0.47 eV on average (at worst 1.16 too low). Other k-points moved its change by up to 0.05 eV in five hops in Si and Ge.", "barrier_eV": 0.92, "each_run_with_its_scf": ["30.7 minutes on 32 vCPUs, with 35 GiB", "31.9 minutes on 32 vCPUs, with 35 GiB"]}, {"method": "CCSD(T) embedded in RPA+", "program": "dft", "how": "The value in RPA+ on HSE06's orbitals, plus the change when coupled cluster with singles, doubles and perturbative triples replaces it for 92 electrons on and around 1 Pt, 3 O and 5 Ga, in the same cell and at the same k-point. It keeps about 8 to 11 virtual natural orbitals for each occupied one, with an MP2 correction for more. The rest of the crystal stays in RPA+.", "known_error": "It missed 5 measured barriers in oxides by 0.46 eV on average (at worst 1.13 too low). A larger region or more virtual orbitals moved it by up to 0.03 eV in five simple closed-shell hops.", "barrier_eV": 0.95, "each_run_with_its_scf_and_rpa": ["76.6 minutes on 60 vCPUs, with 60 GiB", "141.5 minutes on 60 vCPUs, with 60 GiB"]}], "warnings_in_those_runs": {"correlation_precision": "With these settings, the correlated method runs partly below double precision."}, "structures": {"about": "r²SCAN's places in the smaller cell, in Å, of the atoms near the change, at the minimum and then at the saddle, where like atoms are paired by nearness. The saddle needn't lie beside the minimum, so the arrows needn't show a single hop, and an atom's periodic image may be nearer to the guest than the place that is shown. A star marks CCSD(T)'s region.", "unit_cell_ang": [[12.255, 0.0, 0.0], [0.0, 3.039, 0.0], [-1.386, 0.0, 5.64]], "supercell_ang": [[0.0, -9.117, 0.0], [7.513, -4.558, -5.64], [10.869, 0.0, 5.64]], "atoms": ["Pt* 0.00 0.00 0.00 → 0.27 0.36 -0.24", "O* 1.67 -0.93 -0.49 → 1.36 -1.28 -0.31", "O* 1.25 2.39 -0.60 → 1.03 2.54 -0.46", "Ga* 1.58 2.23 1.20 → 1.61 2.27 1.25", "Ga* 1.56 -2.33 -1.76 → 1.54 -2.37 -1.78", "Ga* 1.76 -0.82 1.46 → 1.73 -0.81 1.45", "Ga* 1.51 3.86 -1.74 → 1.48 3.82 -1.73", "Ga* 1.55 0.86 -1.80 → 1.72 0.81 -1.98", "O* -1.68 0.86 0.66 → -1.60 0.87 0.70", "Ga -1.90 0.83 -1.31 → -1.91 0.79 -1.26", "O 3.48 -2.33 -1.46 → 3.46 -2.33 -1.42", "O 1.14 -3.78 -0.55 → 1.14 -3.83 -0.57", "O 1.64 2.31 -3.15 → 1.65 2.31 -3.13", "O 1.62 -0.70 -3.09 → 1.65 -0.74 -3.11", "O 2.64 -2.39 1.63 → 2.65 -2.37 1.68", "O -0.50 0.85 -2.58 → -0.64 0.81 -2.66", "O 3.42 0.80 -1.41 → 3.47 0.76 -1.33", "Ga -1.70 -0.81 1.94 → -1.66 -0.74 1.88", "O 3.43 3.82 -1.39 → 3.40 3.77 -1.37", "Ga 4.33 -0.76 -1.08 → 4.41 -0.81 -1.06", "O -0.40 3.85 -2.41 → -0.43 3.82 -2.44", "O -1.39 -2.31 0.75 → -1.35 -2.25 0.71", "O 0.31 -0.81 2.68 → 0.26 -0.78 2.61", "O 2.58 3.76 1.52 → 2.61 3.80 1.55", "O 2.65 0.78 1.59 → 2.66 0.77 1.58", "O -0.38 -2.24 -2.38 → -0.39 -2.25 -2.41", "O -1.28 3.81 0.68 → -1.35 3.84 0.70", "Ga 1.59 -3.84 1.22 → 1.60 -3.81 1.20", "Ga -1.71 -2.20 -1.06 → -1.70 -2.23 -1.08", "Ga -1.73 3.87 -1.09 → -1.72 3.84 -1.09", "O 0.24 2.27 2.51 → 0.24 2.28 2.53", "Ga 4.39 2.30 -1.05 → 4.44 2.29 -1.05", "O -2.79 -0.76 -1.45 → -2.80 -0.79 -1.41"]}, "run_times": ["r²SCAN single point, in the DFT code, 2 runs (91 atoms): 11 to 12 s each on 16 vCPUs (AMD EPYC).", "HSE06 single point, in the DFT code, 2 runs (91 atoms): 45 to 53 s each on 16 vCPUs (AMD EPYC).", "RPA+ single point on r²SCAN's orbitals, in the DFT code, 2 runs (91 atoms): 1,438 to 1,655 s each on 32 vCPUs (AMD EPYC).", "RPA+ single point on HSE06's orbitals, in the DFT code, 2 runs (91 atoms): 1,845 to 1,917 s each on 32 vCPUs (AMD EPYC).", "CCSD(T) within RPA+ single point on HSE06's orbitals, in the DFT code, 2 runs (91 atoms): 4,596 to 8,491 s each on 60 vCPUs (AMD EPYC, Intel Xeon)."]}